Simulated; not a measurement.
{"formula": "SrCa2Ag2", "space_group": "I4/mmm", "property": "electric field gradients and quadrupole couplings", "method": {"name": "r²SCAN", "program": "dft", "known_error": "In our tests on 74 crystals, 83 quadrupole couplings of various elements lay typically 10% from the measured ones, and within 25% four times in five, though small ones can be far off."}, "notes": ["The gradients are for atoms at rest. Vzz is the tensor's principal value of largest size. A coupling is the size of eQVzz/h, for the isotope's tabulated quadrupole moment Q (Stone, IAEA, INDC(NDS)-0833, 2021)."], "caution": "Some of these results are doubtful; see the notes after them.", "structure": {"cell": {"a": 4.868, "c": 13.432}, "sites": [["Sr", "2a", 0, 0, 0], ["Ca", "4d", 0, 0.5, 0.25], ["Ag", "4e", 0, 0, 0.3973]], "relaxed_in": "r²SCAN", "starting_structure": "a calculated one from the Alexandria database"}, "values": {"sites": {"Sr": {"Vzz_1e21_V_per_m2": -0.44, "asymmetry": 0.0, "isotope": "87Sr", "quadrupole_coupling_size_MHz": 3.25, "highest_NQR_line_MHz": 0.542}, "Ca": {"Vzz_1e21_V_per_m2": -0.36, "asymmetry": 0.0, "Vzz_axis": "along c", "isotope": "43Ca", "quadrupole_coupling_size_MHz": 0.359, "highest_NQR_line_MHz": 0.077}, "Ag": {"Vzz_1e21_V_per_m2": -5.82, "asymmetry": 0.0}}}, "ground_state": {"method": "r²SCAN", "program": "dft", "energy_above_hull_meV_per_atom": 83, "magnetic_order": "none"}, "notes_on_the_results": {"notes": ["At Sr and Ag, a coarser mesh of k-points may change the gradient by up to a quarter, or by 0.04 × 10²¹ V/m² where it is small."]}, "run_times": {"this_property": ["r²SCAN single point with electric field gradients (5 atoms, 2,700 k-points): 17 s on 16 vCPUs (Intel Xeon).", "r²SCAN single point with electric field gradients (5 atoms, 1,200 k-points): 15 s on 4 vCPUs (Intel Xeon).", "Together these used 5.5 vCPU-minutes."]}}